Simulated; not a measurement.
{"formula": "C26H34N2O4", "space_group": "P1", "property": "electric field gradients and quadrupole couplings", "method": {"name": "r²SCAN+rVV10", "program": "dft", "known_error": "In our tests on 74 crystals, 83 quadrupole couplings of various elements lay typically 10% from the measured ones, and within 25% four times in five, though small ones can be far off."}, "notes": ["The gradients are for atoms at rest. Vzz is the tensor's principal value of largest size. A coupling is the size of eQVzz/h, for the isotope's tabulated quadrupole moment Q (Stone, IAEA, INDC(NDS)-0833, 2021). A site's number counts its element's sites in the structure's order.", "Our tests had no ²H, and no ¹⁴N in a molecule. Where water or a CH₃, NH₃ or NH₄ group turns, a measured coupling is an average, and can be far smaller.", "The remaining notes are on the crystal's structure and ground state.", "In a crystal of molecules, the gap in r²SCAN+rVV10 was typically 35 to 45% narrower than by G₀W₀ in our tests."], "caution": "Some of these results are doubtful; see the notes after them.", "values": {"sites": {"C1": {"Vzz_1e21_V_per_m2": 3.18, "asymmetry": 0.05}, "C2": {"Vzz_1e21_V_per_m2": 0.54, "asymmetry": 0.11}, "C3": {"Vzz_1e21_V_per_m2": 2.95, "asymmetry": 0.18}, "C4": {"Vzz_1e21_V_per_m2": 2.96, "asymmetry": 0.61}, "C5": {"Vzz_1e21_V_per_m2": 2.68, "asymmetry": 0.37}, "C6": {"Vzz_1e21_V_per_m2": 3.22, "asymmetry": 0.44}, "C7": {"Vzz_1e21_V_per_m2": 4.65, "asymmetry": 0.28}, "C8": {"Vzz_1e21_V_per_m2": 2.87, "asymmetry": 0.22}, "C9": {"Vzz_1e21_V_per_m2": 1.2, "asymmetry": 0.33}, "C10": {"Vzz_1e21_V_per_m2": 3.06, "asymmetry": 0.08}, "C11": {"Vzz_1e21_V_per_m2": 0.64, "asymmetry": 0.77}, "C12": {"Vzz_1e21_V_per_m2": 0.54, "asymmetry": 0.6}, "C13": {"Vzz_1e21_V_per_m2": 0.47, "asymmetry": 0.29}, "C14": {"Vzz_1e21_V_per_m2": -0.6, "asymmetry": 0.88}, "C15": {"Vzz_1e21_V_per_m2": 2.99, "asymmetry": 0.12}, "C16": {"Vzz_1e21_V_per_m2": 1.28, "asymmetry": 0.38}, "C17": {"Vzz_1e21_V_per_m2": 4.61, "asymmetry": 0.31}, "C18": {"Vzz_1e21_V_per_m2": 3.11, "asymmetry": 0.43}, "C19": {"Vzz_1e21_V_per_m2": 2.81, "asymmetry": 0.22}, "C20": {"Vzz_1e21_V_per_m2": 3.06, "asymmetry": 0.58}, "C21": {"Vzz_1e21_V_per_m2": 2.71, "asymmetry": 0.36}, "C22": {"Vzz_1e21_V_per_m2": 3.01, "asymmetry": 0.14}, "C23": {"Vzz_1e21_V_per_m2": 0.59, "asymmetry": 0.13}, "C24": {"Vzz_1e21_V_per_m2": 3.08, "asymmetry": 0.07}, "C25": {"Vzz_1e21_V_per_m2": 3.01, "asymmetry": 0.13}, "C26": {"Vzz_1e21_V_per_m2": 3.04, "asymmetry": 0.11}, "H1": {"Vzz_1e21_V_per_m2": 2.82, "asymmetry": 0.03, "isotope": "2H", "quadrupole_coupling_size_MHz": 0.195, "highest_NQR_line_MHz": 0.148}, "H2": {"Vzz_1e21_V_per_m2": 2.87, "asymmetry": 0.07, "isotope": "2H", "quadrupole_coupling_size_MHz": 0.198, "highest_NQR_line_MHz": 0.152}, "H3": {"Vzz_1e21_V_per_m2": 2.62, "asymmetry": 0.07, "isotope": "2H", "quadrupole_coupling_size_MHz": 0.181, "highest_NQR_line_MHz": 0.139}, "H4": {"Vzz_1e21_V_per_m2": 2.87, "asymmetry": 0.06, "isotope": "2H", "quadrupole_coupling_size_MHz": 0.198, "highest_NQR_line_MHz": 0.152}, "H5": {"Vzz_1e21_V_per_m2": 2.67, "asymmetry": 0.03, "isotope": "2H", "quadrupole_coupling_size_MHz": 0.184, "highest_NQR_line_MHz": 0.139}, "H6": {"Vzz_1e21_V_per_m2": 2.89, "asymmetry": 0.06, "isotope": "2H", "quadrupole_coupling_size_MHz": 0.2, "highest_NQR_line_MHz": 0.153}, "H7": {"Vzz_1e21_V_per_m2": 2.44, "asymmetry": 0.06, "isotope": "2H", "quadrupole_coupling_size_MHz": 0.168, "highest_NQR_line_MHz": 0.129}, "H8": {"Vzz_1e21_V_per_m2": 2.79, "asymmetry": 0.02, "isotope": "2H", "quadrupole_coupling_size_MHz": 0.193, "highest_NQR_line_MHz": 0.146}, "H9": {"Vzz_1e21_V_per_m2": 2.61, "asymmetry": 0.08, "isotope": "2H", "quadrupole_coupling_size_MHz": 0.18, "highest_NQR_line_MHz": 0.139}, "H10": {"Vzz_1e21_V_per_m2": 2.72, "asymmetry": 0.03, "isotope": "2H", "quadrupole_coupling_size_MHz": 0.188, "highest_NQR_line_MHz": 0.142}, "H11": {"Vzz_1e21_V_per_m2": 2.79, "asymmetry": 0.03, "isotope": "2H", "quadrupole_coupling_size_MHz": 0.193, "highest_NQR_line_MHz": 0.146}, "H12": {"Vzz_1e21_V_per_m2": 2.72, "asymmetry": 0.03, "isotope": "2H", "quadrupole_coupling_size_MHz": 0.188, "highest_NQR_line_MHz": 0.142}, "H13": {"Vzz_1e21_V_per_m2": 2.79, "asymmetry": 0.02, "isotope": "2H", "quadrupole_coupling_size_MHz": 0.193, "highest_NQR_line_MHz": 0.146}, "H14": {"Vzz_1e21_V_per_m2": 2.78, "asymmetry": 0.07, "isotope": "2H", "quadrupole_coupling_size_MHz": 0.192, "highest_NQR_line_MHz": 0.147}, "H15": {"Vzz_1e21_V_per_m2": 2.76, "asymmetry": 0.03, "isotope": "2H", "quadrupole_coupling_size_MHz": 0.191, "highest_NQR_line_MHz": 0.145}, "H16": {"Vzz_1e21_V_per_m2": 2.82, "asymmetry": 0.07, "isotope": "2H", "quadrupole_coupling_size_MHz": 0.195, "highest_NQR_line_MHz": 0.149}, "H17": {"Vzz_1e21_V_per_m2": 2.8, "asymmetry": 0.02, "isotope": "2H", "quadrupole_coupling_size_MHz": 0.193, "highest_NQR_line_MHz": 0.146}, "H18": {"Vzz_1e21_V_per_m2": 2.76, "asymmetry": 0.03, "isotope": "2H", "quadrupole_coupling_size_MHz": 0.191, "highest_NQR_line_MHz": 0.144}, "H19": {"Vzz_1e21_V_per_m2": 2.75, "asymmetry": 0.01, "isotope": "2H", "quadrupole_coupling_size_MHz": 0.19, "highest_NQR_line_MHz": 0.143}, "H20": {"Vzz_1e21_V_per_m2": 2.57, "asymmetry": 0.08, "isotope": "2H", "quadrupole_coupling_size_MHz": 0.178, "highest_NQR_line_MHz": 0.137}, "H21": {"Vzz_1e21_V_per_m2": 2.45, "asymmetry": 0.06, "isotope": "2H", "quadrupole_coupling_size_MHz": 0.169, "highest_NQR_line_MHz": 0.13}, "H22": {"Vzz_1e21_V_per_m2": 2.86, "asymmetry": 0.02, "isotope": "2H", "quadrupole_coupling_size_MHz": 0.197, "highest_NQR_line_MHz": 0.149}, "H23": {"Vzz_1e21_V_per_m2": 2.63, "asymmetry": 0.04, "isotope": "2H", "quadrupole_coupling_size_MHz": 0.182, "highest_NQR_line_MHz": 0.138}, "H24": {"Vzz_1e21_V_per_m2": 2.89, "asymmetry": 0.06, "isotope": "2H", "quadrupole_coupling_size_MHz": 0.2, "highest_NQR_line_MHz": 0.153}, "H25": {"Vzz_1e21_V_per_m2": 2.56, "asymmetry": 0.07, "isotope": "2H", "quadrupole_coupling_size_MHz": 0.177, "highest_NQR_line_MHz": 0.136}, "H26": {"Vzz_1e21_V_per_m2": 2.88, "asymmetry": 0.06, "isotope": "2H", "quadrupole_coupling_size_MHz": 0.199, "highest_NQR_line_MHz": 0.152}, "H27": {"Vzz_1e21_V_per_m2": 2.86, "asymmetry": 0.06, "isotope": "2H", "quadrupole_coupling_size_MHz": 0.197, "highest_NQR_line_MHz": 0.151}, "H28": {"Vzz_1e21_V_per_m2": 2.87, "asymmetry": 0.03, "isotope": "2H", "quadrupole_coupling_size_MHz": 0.199, "highest_NQR_line_MHz": 0.15}, "H29": {"Vzz_1e21_V_per_m2": 2.8, "asymmetry": 0.03, "isotope": "2H", "quadrupole_coupling_size_MHz": 0.194, "highest_NQR_line_MHz": 0.147}, "H30": {"Vzz_1e21_V_per_m2": 2.78, "asymmetry": 0.02, "isotope": "2H", "quadrupole_coupling_size_MHz": 0.192, "highest_NQR_line_MHz": 0.145}, "H31": {"Vzz_1e21_V_per_m2": 2.89, "asymmetry": 0.06, "isotope": "2H", "quadrupole_coupling_size_MHz": 0.2, "highest_NQR_line_MHz": 0.153}, "H32": {"Vzz_1e21_V_per_m2": 2.72, "asymmetry": 0.03, "isotope": "2H", "quadrupole_coupling_size_MHz": 0.188, "highest_NQR_line_MHz": 0.142}, "H33": {"Vzz_1e21_V_per_m2": 2.76, "asymmetry": 0.03, "isotope": "2H", "quadrupole_coupling_size_MHz": 0.191, "highest_NQR_line_MHz": 0.144}, "H34": {"Vzz_1e21_V_per_m2": 2.91, "asymmetry": 0.07, "isotope": "2H", "quadrupole_coupling_size_MHz": 0.201, "highest_NQR_line_MHz": 0.154}, "O1": {"Vzz_1e21_V_per_m2": -24.4, "asymmetry": 0.97, "isotope": "17O", "quadrupole_coupling_size_MHz": 15.1, "highest_NQR_line_MHz": 4.01}, "O2": {"Vzz_1e21_V_per_m2": -14.8, "asymmetry": 0.31, "isotope": "17O", "quadrupole_coupling_size_MHz": 9.17, "highest_NQR_line_MHz": 2.7}, "O3": {"Vzz_1e21_V_per_m2": -14.4, "asymmetry": 0.36, "isotope": "17O", "quadrupole_coupling_size_MHz": 8.94, "highest_NQR_line_MHz": 2.62}, "O4": {"Vzz_1e21_V_per_m2": -24.5, "asymmetry": 0.97, "isotope": "17O", "quadrupole_coupling_size_MHz": 15.2, "highest_NQR_line_MHz": 4.04}, "N1": {"Vzz_1e21_V_per_m2": -12.2, "asymmetry": 0.7, "Vzz_axis": "at 80° to its shortest bond (to C)", "isotope": "14N", "quadrupole_coupling_size_MHz": 6.04, "highest_NQR_line_MHz": 5.59}, "N2": {"Vzz_1e21_V_per_m2": -12.0, "asymmetry": 0.73, "Vzz_axis": "at 79° to its shortest bond (to C)", "isotope": "14N", "quadrupole_coupling_size_MHz": 5.91, "highest_NQR_line_MHz": 5.51}}}, "structure": {"cell": {"a": 6.178, "b": 8.013, "c": 11.73, "alpha": 98.43, "beta": 94.82, "gamma": 96.66}, "sites": [["C", "1a", 0, 0, 0], ["C", "1a", -0.0009, 0.5571, 0.0017], ["C", "1a", 0.0786, 0.0418, 0.1164], ["C", "1a", 0.0977, 0.2776, 0.7997], ["C", "1a", 0.1145, 0.6983, 0.5633], ["C", "1a", 0.1543, 0.4689, 0.811], ["C", "1a", 0.1841, 0.7747, 0.6871], ["C", "1a", 0.192, 0.5383, 0.3836], ["C", "1a", 0.2051, 0.5579, 0.939], ["C", "1a", 0.2564, 0.6098, 0.4986], ["C", "1a", 0.3882, 0.4865, 0.0047], ["C", "1a", 0.4112, 0.0338, 0.4248], ["C", "1a", 0.4966, 0.6112, 0.1103], ["C", "1a", 0.4882, 0.0772, 0.5539], ["C", "1a", 0.6625, 0.1078, 0.0421], ["C", "1a", 0.6687, 0.2295, 0.5823], ["C", "1a", 0.6979, 0.9808, 0.8381], ["C", "1a", 0.7155, 0.2943, 0.7154], ["C", "1a", 0.7412, 0.1497, 0.1588], ["C", "1a", 0.7707, 0.4856, 0.7311], ["C", "1a", 0.7907, 0.0321, 0.9621], ["C", "1a", 0.8431, 0.6427, 0.3972], ["C", "1a", 0.8786, 0.199, 0.5277], ["C", "1a", 0.9073, 0.714, 0.512], ["C", "1a", 0.9494, 0.1166, 0.196], ["C", "1a", 0.9855, 0.5545, 0.3329], ["H", "1a", 0.0365, 0.6277, 0.0893], ["H", "1a", 0.0995, 0.9428, 0.9373], ["H", "1a", 0.1892, 0.9128, 0.7027], ["H", "1a", 0.2404, 0.0148, 0.1457], ["H", "1a", 0.2657, 0.69, 0.9325], ["H", "1a", 0.3021, 0.4683, 0.3337], ["H", "1a", 0.3035, 0.4881, 0.7677], ["H", "1a", 0.2665, 0.9382, 0.4087], ["H", "1a", 0.3446, 0.7412, 0.7145], ["H", "1a", 0.3213, 0.367, 0.031], ["H", "1a", 0.3681, 0.1475, 0.391], ["H", "1a", 0.3494, 0.1083, 0.6015], ["H", "1a", 0.379, 0.6465, 0.1713], ["H", "1a", 0.4161, 0.5961, 0.5396], ["H", "1a", 0.5123, 0.454, 0.9469], ["H", "1a", 0.5009, 0.1341, 0.0118], ["H", "1a", 0.5374, 0.9839, 0.3746], ["H", "1a", 0.5746, 0.7283, 0.0854], ["H", "1a", 0.5447, 0.9663, 0.5856], ["H", "1a", 0.5396, 0.027, 0.824], ["H", "1a", 0.5645, 0.2697, 0.7562], ["H", "1a", 0.6234, 0.555, 0.1564], ["H", "1a", 0.6024, 0.3347, 0.5469], ["H", "1a", 0.6407, 0.2091, 0.2205], ["H", "1a", 0.6782, 0.8429, 0.812], ["H", "1a", 0.6822, 0.6564, 0.3578], ["H", "1a", 0.7969, 0.7808, 0.5635], ["H", "1a", 0.8455, 0.1748, 0.4337], ["H", "1a", 0.8741, 0.6189, 0.9587], ["H", "1a", 0.9447, 0.0887, 0.5548], ["H", "1a", 0.9355, 0.4971, 0.2437], ["H", "1a", 0.9294, 0.427, 0.0078], ["H", "1a", 1.0038, 0.31, 0.5497], ["H", "1a", 1.0123, 0.1494, 0.2865], ["O", "1a", 0.0271, 0.7241, 0.7647], ["O", "1a", 0.2423, 0.19, 0.8197], ["O", "1a", 0.625, 0.5735, 0.7137], ["O", "1a", 0.8416, 0.0366, 0.7559], ["N", "1a", 0.8841, 0.2137, 0.7725], ["N", "1a", 0.9848, 0.5475, 0.7523]], "relaxed_in": "r²SCAN+rVV10", "starting_structure": "a measured one from the Crystallography Open Database"}, "ground_state": {"method": "r²SCAN+rVV10", "program": "dft", "energy_above_hull_meV_per_atom": 193, "magnetic_order": "none"}, "notes_on_the_results": {"notes": ["By Löwdin's projections, N1's p orbital along the axis of Vzz holds 1.60 electrons, and the two across it 1.07 each on average; N2's p orbital along the axis of Vzz holds 1.59 electrons, and the two across it 1.07 each on average. These counts move charge from anions to cations, so they compare only between sites with like neighbours, and to about 0.03 electron. In our tests such counts followed large changes of a gradient, but not always those of about 10%.", "Where the asymmetry is near 1, Vzz's sign and axis say little."]}, "run_times": {"this_property": ["r²SCAN+rVV10 single point with electric field gradients (66 atoms, 80 k-points): 56 s on 16 vCPUs (Intel Xeon).", "r²SCAN+rVV10 single point (66 atoms, 80 k-points): 91 s on 16 vCPUs (Intel Xeon).", "Together these used 39 vCPU-minutes."]}}